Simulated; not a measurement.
{"film": "amorphous In–Ga–Zn oxide (In:Ga:Zn = 2:1:1)", "defect": "two H in an oxygen vacancy", "method": "Plane-wave PAW DFT in VASP 6.6.1, with the potentials In_d, Ga_d_GW, Zn, O and H, at 450 eV, in a periodic amorphous cell of about 72 metal atoms, made self-consistent at the one k-point (¼, ¼, ¼). Each run begins with a rough one in PBEsol, which in a charged cell gives a BRMIX warning, as it starts from neutral atoms. Every run is a single point at a structure that r²SCAN relaxed in our DFT code, in a cell that a learned potential had quenched. A defect's structure is a minimum from a search about one site. It needn't be the lowest there, nor its charge the stable one. The cell has one defect for about 100 O, and a uniform background cancels any charge. Its O are matched to the perfect film's by the least movement, which also names any vacant site, and a distance from the defect is from the nearest of that site and its H. r²SCAN and LAK are meta-GGAs, and HSE06 is a screened hybrid. A quadrupole coupling, as NMR sees it, is C_Q = eQV_zz/h, where V_zz is the largest principal value in size of the electric field gradient at the nucleus, with the atoms at rest and no spin. η is that tensor's asymmetry, from 0 to 1, and near 1 the sign of C_Q means little. Q is 2.85783 for ²H, −25.58 for ¹⁷O, 772 for ¹¹⁵In, 107 for ⁷¹Ga and 122 for ⁶⁷Zn, in mb (Pyykkö, Mol. Phys. 116, 1328, 2018), the last good to 8%. The cores are frozen, so their polarisation is left out. The atoms described are any H, any hydroxyl's O, the nearest metal to any H on metal and, where electrons are trapped, the nearby metal or pair of metals whose spheres gain most s electrons in r²SCAN. Beside an H, those must also match the metals that hold the electrons in our DFT code. If that leaves no O or no metal, the most changed one is added, which is that within 4 Å whose 1s level the defect moves most, up or down. In, Ga and Zn count as bonded to O within 2.65, 2.35 and 2.5 Å, and to H within 2.45, 2.2 and 2.25, and H to O within 1.3.", "film's_making": "The film is modelled by 8 cubic, periodic and stoichiometric cells of 171 atoms, with no surface and no hydrogen of their own. A learned potential cooled each from a melt, at 10 K/ps from 1,900 to 700 K, at no pressure. r²SCAN relaxed the cells to zero pressure, though a cube keeps a shear stress of about 1 GPa, and aged them: it put a vacancy (neutral, and +2) or a proton at each O, or a hydride beside each metal atom, relaxed, undid that and relaxed again, and kept any form that was over 0.04 eV lower with no O–O or metal–metal bond. A wider search can still find lower ones. A sputtered or ALD film isn't made so, and its structure may differ.", "known_errors": "Against PySCF's r²SCAN with all electrons in 11 small molecules, the gradients at In, Ga and Zn were on average 10 to 12% too small with the usual potentials, and 2 to 4% with semicore ones, which free the next s and p shells. With either they were about 4% too small at O, and 3% too large at H. In four cells of amorphous InGaZnO₄, semicore potentials raised In's by 10%, Ga's by 9% and Zn's by 4%. No value here is corrected for that. In five defects' cells with the usual potentials, a cutoff of 600 eV or four k-points moved an element's in r²SCAN by under 1% on average. No larger cell was tried, and no second code has repeated a film.", "lab_check": "Against seven measured couplings of Zn, Ga and O in crystalline oxides and hydroxides, r²SCAN's median miss was 20%, which misses our bar of 15%, LAK's 20% and HSE06's 18%. r²SCAN's were 20 to 26% too small at three Ga, 43% at the one Zn, and up to 17% too large at three O. With semicore potentials, which we tried afterwards, its median miss was 18%. We found none at In or H, or in a film.", "series": "Quadrupole couplings: pairs of H in oxygen vacancies in amorphous In–Ga–Zn oxide (In:Ga:Zn = 2:1:1)", "cell": {"name": "cell 3, site 146", "atoms_with_no_defect": "In36 Ga18 Zn18 O99", "side_Å": 13.0, "film's_density_g/cm³": 6.1}, "charge": "+2", "hydrogen_is": "one H on metal and a hydroxyl", "metals_about_the_vacant_site_in_the_perfect_film": "InGaZn", "atoms_within_4_Å_of_the_defect_or_described_below,_by_their_numbers_in_this_cell,_xyz_in_Å": "the vacant site: -0.11 -0.04 -0.28; H 170: 0.00 0.00 0.00; H 171: -0.22 1.51 1.75; O 112: -0.40 2.40 1.36; O 141: 0.62 0.20 2.43; Ga 46: -0.70 -1.21 0.99; Zn 64: 1.69 -0.14 0.74; In 4: -0.67 1.96 -0.82; O 102: -1.56 -2.02 -0.47; In 19: 1.50 1.77 3.63; O 161: -2.51 1.25 -0.34; In 5: -1.61 3.63 2.86; O 90: 2.38 -1.20 -0.83; O 128: 0.76 -2.25 1.61; In 11: 1.31 3.89 0.94; O 119: -2.39 1.81 3.72; Ga 44: -1.17 -2.04 -2.27; O 85: 0.08 3.22 4.22; O 136: -0.55 1.49 -2.87; O 147: 1.25 2.86 -0.94; O 72: 2.50 3.19 2.41; O 159: -2.17 -1.31 2.07; O 83: 0.24 -1.40 -3.31; O 135: 3.17 0.98 0.44; O 143: -0.36 5.00 1.54; Zn 70: 1.95 -3.00 -0.60; In 10: -1.13 0.94 5.27; Zn 62: -3.51 0.38 -1.78; O 84: 2.54 1.09 -2.71; In 1: 1.12 -1.46 3.68; O 155: -2.98 4.06 1.15; In 9: 2.35 -1.04 -3.01; O 76: -2.59 -1.06 -2.99; Ga 45: -3.66 2.51 0.39; O 73: 3.29 0.69 3.11; O 145: 0.86 0.19 5.21; In 16: -3.59 0.14 3.02; Ga 42: 1.12 1.89 -3.52", "about_this_form": ["The film doesn't go back once this defect is undone, so its changes include a lasting rearrangement."], "nuclei": [{"nucleus": "²H of atom 170", "is": "an H on metal", "neighbours_(and_how_many_O_each_metal_has)": "Ga at 1.71 Å (3 O), Zn at 1.85 Å (4 O), In at 2.23 Å (5 O); nearest O at 2.51 and 2.59 Å", "C_Q_MHz": {"r²SCAN": 0.038, "LAK": 0.04, "HSE06": 0.04}, "η": {"r²SCAN": 0.95, "LAK": 0.94, "HSE06": 0.98}}, {"nucleus": "²H of atom 171", "is": "a hydroxyl's H", "neighbours_(and_how_many_O_each_metal_has)": "nearest O at 0.986 and 1.69 Å; its O has In at 2.24 Å (5 O), In at 2.29 Å (6 O), In at 2.31 Å (5 O)", "C_Q_MHz": {"r²SCAN": 0.223, "LAK": 0.221, "HSE06": 0.224}, "η": {"r²SCAN": 0.06, "LAK": 0.06, "HSE06": 0.06}}, {"nucleus": "¹⁷O of atom 112", "is": "a hydroxyl's O", "neighbours_(and_how_many_O_each_metal_has)": "In at 2.24 Å (5 O), In at 2.29 Å (6 O), In at 2.31 Å (5 O); H at 0.986 Å", "from_the_defect_Å": 0.99, "in_the_perfect_film": "In at 2.17 Å (6 O), In at 2.18 Å (5 O), In at 2.19 Å (5 O), In at 2.24 Å (6 O)", "moved_from_there_Å": 0.32, "in_the_perfect_film_in_r²SCAN": {"C_Q_MHz": 2.43, "η": 0.46}, "C_Q_MHz": {"r²SCAN": -4.65, "LAK": -4.94, "HSE06": -4.64}, "η": {"r²SCAN": 0.52, "LAK": 0.45, "HSE06": 0.57}}, {"nucleus": "⁷¹Ga of atom 46", "is": "the nearest metal to an H on metal", "neighbours": "O at 1.83, 1.88 and 1.89 Å; H at 1.71 Å; nearest metal Zn at 2.63 Å", "from_the_defect_Å": 1.71, "in_the_perfect_film": "O at 1.84, 1.87, 1.92, 1.99 and 2.21 Å; nearest metal Zn at 2.94 Å", "moved_from_there_Å": 0.39, "in_the_perfect_film_in_r²SCAN": {"C_Q_MHz": -18.6, "η": 0.78}, "C_Q_MHz": {"r²SCAN": 18.9, "LAK": 19.0, "HSE06": 19.4}, "η": {"r²SCAN": 0.65, "LAK": 0.67, "HSE06": 0.65}}], "other_atoms_within_4_Å": {"columns": "the atom (and its neighbours), its distance from the defect in Å, C_Q in MHz in the perfect film in r²SCAN, the same here in r²SCAN, LAK and HSE06, and η here in r²SCAN", "rows": ["O 141 (In2Zn, was In3Ga) 1.69 -2.54 1.97 1.80 2.14 0.27", "Zn 64 (4 O and 1 H, was 4 O) 1.85 -26.0 36.8 37.5 37.3 0.38", "In 4 (5 O and 1 H, was 6 O) 2.15 -118 -253 -254 -269 0.87", "O 102 (InGa2, was InGa2Zn) 2.46 3.43 4.77 4.44 5.02 0.66", "In 19 (6 O, was 5 O) 2.56 261 168 167 177 0.84", "O 161 (InGaZn) 2.73 3.73 3.69 3.42 3.87 0.53", "In 5 (6 O) 2.77 -109 -148 -146 -157 0.98", "O 90 (InZn3) 2.79 -1.81 2.34 2.18 2.47 0.74", "O 128 (InGaZn2) 2.87 3.04 2.66 2.56 2.78 0.86", "In 11 (5 O) 2.94 -242 -245 -243 -259 0.61", "O 119 (In4) 2.95 -2.90 -2.65 -2.47 -2.80 0.60", "Ga 44 (4 O) 3.01 26.5 24.7 24.6 25.5 0.33", "O 85 (In3, was In4) 3.02 3.08 4.07 3.77 4.29 0.08", "O 136 (InGaZn) 3.04 3.47 4.48 4.17 4.68 0.20", "O 147 (In4) 3.26 -1.22 -1.34 -1.23 -1.40 0.85", "O 72 (In2GaZn) 3.26 3.16 3.25 3.06 3.41 0.65", "O 159 (In2GaZn) 3.27 2.28 2.93 2.82 2.98 0.73", "O 83 (In2Ga, was In2Ga2) 3.34 -3.75 -3.68 -3.50 -3.81 0.96", "O 135 (InGaZn2) 3.35 -3.04 1.70 1.57 1.79 0.65", "O 143 (In2GaZn) 3.50 2.28 2.58 2.49 2.60 0.65", "Zn 70 (4 O) 3.62 22.1 -35.4 -35.7 -37.3 0.56", "In 10 (5 O, was 6 O) 3.68 -223 -221 -219 -233 0.70", "Zn 62 (4 O) 3.74 27.0 26.2 26.5 26.5 0.67", "O 84 (In3Ga, was In2GaZn) 3.77 3.05 5.09 4.83 5.26 0.54", "In 1 (5 O) 3.79 170 167 165 179 0.82", "O 155 (InGaZn2) 3.81 2.90 3.06 2.98 3.18 0.88", "In 9 (6 O) 3.81 143 88 -86 94 0.97", "O 76 (GaZn3) 3.82 3.71 3.46 3.34 3.55 0.42", "Ga 45 (4 O) 3.84 -10.0 -9.2 -9.2 -9.7 0.96", "O 73 (InGa2) 3.85 5.53 4.43 4.16 4.58 0.58", "O 145 (In4) 3.86 -2.05 -2.51 -2.41 -2.60 0.27", "In 16 (6 O) 3.86 173 224 222 235 0.16", "Ga 42 (4 O) 3.97 -18.0 18.8 18.9 19.4 0.97"]}, "run_times": ["r²SCAN ground state, with core levels and field gradients, in VASP, 2 runs (171 to 172 atoms): 578 to 623 s each on 16 vCPUs (AMD EPYC, Intel Xeon).", "LAK ground state, with core levels and field gradients, in VASP (172 atoms): 848 s on 16 vCPUs (AMD EPYC).", "HSE06 ground state, with core levels and field gradients, in VASP (172 atoms): 3,830 s on 16 vCPUs (AMD EPYC)."]}